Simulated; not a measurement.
{"formula": "Ba2Ag4SnBi3", "space_group": "P-4m2", "property": "relaxed structure and formation energy", "method": {"name": "r²SCAN+rVV10", "program": "dft"}, "notes": ["A learned potential took the relaxation's first steps, and DFT finished it. No distortion of lower symmetry was looked for, except any that an order of spins or orbitals brings, so the crystal may be unstable against one.", "The values with spin–orbit coupling rest on a further run, with no atom moved. All the others leave it out.", "The hull is built from a list of measured and predicted phases of these elements, in the same method. Most of those were relaxed by a learned potential and then loosely by DFT, which in a few left the potential's cell as it was.", "In our tests the cohesive energies of 22 transition metals missed by 0.4 eV per atom on average, and a compound carries its elements' errors in proportion.", "Without spin–orbit coupling, which lowers free atoms of Tl, Pb, Bi and Po, the cohesive energy is too high.", "A label such as Ag1 counts that element's sites, in the structure's order.", "The formation energy is relative to bcc Ba, fcc Ag, grey Sn and rhombohedral Bi.", "Our list of phases has no other structure of this formula, so none was compared."], "values": {"formation_energy_eV_per_atom": -0.461, "energy_above_hull_meV_per_atom": 24, "cohesive_energy_eV_per_atom": 3.28, "band_gap_eV": 0.0, "states_at_fermi_level_per_eV_per_atom": null, "unenhanced_sommerfeld_coefficient_mJ_per_K2_per_mol_of_atoms": null, "density_g_per_cm3": 8.55, "volume_Å3_per_atom": 28.18, "magnetic_order": "none", "formation_energy_with_spin_orbit_eV_per_atom": -0.452, "band_gap_with_spin_orbit_eV": 0.0, "states_at_fermi_level_with_spin_orbit_per_eV_per_atom": null, "dimensions_of_bonding": 3, "is_polar": false, "nearest_neighbours_Å": {"Ag–Bi": 2.81, "Ag–Sn": 2.89, "Ba–Bi": 3.67}, "neighbours": {"Ba": "6 Bi (4 at 3.67 and 2 at 3.93 Å), 8 Ag (4 at 3.75 and 4 at 3.77 Å) and 2 Sn at 3.93 Å [1 more Bi at 4.48 Å]", "Ag1 and Ag2": "4 Bi at 2.90 Å, 4 Ag at 3.43 Å and 4 Ba at 3.77 Å", "Ag3": "3 Bi (1 at 2.81 and 2 at 2.89 Å), 2 Sn at 2.89 Å and 4 Ba at 3.75 Å", "Sn": "4 Ag at 2.89 Å, 4 Bi at 3.43 Å and 4 Ba at 3.93 Å [distorted cuboctahedron]", "Bi1": "4 Ag at 2.89 Å, 4 Sn at 3.43 Å and 4 Ba at 3.93 Å [distorted cuboctahedron]", "Bi2": "5 Ag (1 at 2.81 and 4 at 2.90 Å) and 4 Ba at 3.67 Å"}, "lowest_mixture_of_other_formulas": [{"formula": "BaBi2", "space_group": "P2_1/m", "share_of_atoms": 0.4, "formation_energy_eV_per_atom": -0.817, "structure_is_by_analogy": true}, {"formula": "Ag", "share_of_atoms": 0.333}, {"formula": "BaAgSn3", "space_group": "I4mm", "share_of_atoms": 0.167, "formation_energy_eV_per_atom": -0.473, "structure_is_by_analogy": true}, {"formula": "BaAgBi", "space_group": "P6_3/mmc", "share_of_atoms": 0.1, "formation_energy_eV_per_atom": -0.791, "structure_is_from": "the Materials Project"}], "energy_above_that_mixture_meV_per_atom": 24}, "structure": {"cell": {"a": 4.856, "c": 11.952}, "sites": [["Ba", "2g", 0, 0.5, 0.2414], ["Ag", "1a", 0, 0, 0], ["Ag", "1b", 0.5, 0.5, 0], ["Ag", "2g", 0, 0.5, 0.6317], ["Sn", "1c", 0.5, 0.5, 0.5], ["Bi", "1d", 0, 0, 0.5], ["Bi", "2g", 0, 0.5, 0.8667]], "relaxed_in": "r²SCAN+rVV10", "before_relaxation": {"source": "a calculated one from the Alexandria database", "space_group": "P-4m2", "cell": {"a": 4.913, "c": 12.243}, "sites": [["Ba", "2g", 0, 0.5, 0.2395], ["Ag", "1a", 0, 0, 0], ["Ag", "1b", 0.5, 0.5, 0], ["Ag", "2g", 0, 0.5, 0.6341], ["Sn", "1c", 0.5, 0.5, 0.5], ["Bi", "1d", 0, 0, 0.5], ["Bi", "2g", 0, 0.5, 0.8674]]}}, "notes_on_the_results": {"notes": ["No lower state came from starting with parallel spins.", "No value is given for the states at the Fermi level or the Sommerfeld coefficient, since the k-mesh may be too coarse for them."], "on_the_method": {"known_error": "On compounds with a large volume per atom in our tests, it missed measured formation enthalpies by 0.06 eV per atom and volumes by 1.7% on average. Its competing phases and elements may have used any of our builds. Put on one zero, their energies agreed within 0.13 meV per atom in nine of ten, but about one magnetic run in fifty ended in another state."}}, "run_times": {"relaxation_and_ground_state": ["The learned potential PET-MAD, first guess at the structure, which DFT may not use (10 atoms): 14 s on 4 vCPUs (AMD EPYC).", "r²SCAN+rVV10 single point, 5 runs (10 atoms): from 12 s (100 k-points, light settings) to 22 s (294 k-points) on 4 vCPUs (AMD EPYC), summing to 95 s.", "r²SCAN+rVV10 relaxation, 2 runs (10 atoms, 5 steps): 12 s (128 k-points) and 20 s (294 k-points) on 16 vCPUs (AMD EPYC).", "r²SCAN+rVV10 single point with band energies (10 atoms, 192 k-points, bands at 102 k-points): 23 s on 16 vCPUs (Intel Xeon).", "r²SCAN+rVV10 single point with density of states (10 atoms, 72 k-points, 576-point k-mesh for the density of states): 14 s on 16 vCPUs (AMD EPYC).", "r²SCAN+rVV10+SOC single point with density of states (10 atoms, 72 k-points, 576-point k-mesh for the density of states): 36 s on 16 vCPUs (AMD EPYC).", "Together these used 35 vCPU-minutes."]}}